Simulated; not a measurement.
{"formula": "K2CaNpTe4", "space_group": "P2/m", "property": "band gap", "method": {"name": "HSE06, without phonons or spin–orbit coupling", "program": "dft", "known_error": "We have no test on such magnets, and in our tests on four magnetic dioxides of actinides HSE06 missed the measured gap by 0.3 eV on average."}, "notes": ["Whether the gap is direct is judged in the zone of the magnetic cell, which is 4 times as large as the crystal's primitive cell and folds its bands.", "Spin–orbit coupling, which is left out, splits a partly filled f shell, and may change this gap markedly.", "The remaining notes are on the crystal's structure and ground state.", "A partly filled 5f shell has several states in r²SCAN, and a calculation can end in one that is up to 0.1 eV per atom above the lowest, with another gap and another ranking of the magnetic orders.", "The ground state's moments on neptunium are the spins alone, without the orbital moments that spin–orbit coupling brings. The real moments on neptunium, and their order, may be quite different, or they may vanish.", "r²SCAN+rVV10 can choose the wrong magnetic order, or give one to a crystal that really has none."], "caution": "The crystal's structure or ground state is in some doubt; see the notes after the results.", "structure": {"cell": {"a": 7.827, "b": 4.556, "c": 8.465, "beta": 107.81}, "sites": [["K", "1a", 0, 0, 0], ["K", "1e", 0.5, 0.5, 0], ["Ca", "1f", 0, 0.5, 0.5], ["Np", "1g", 0.5, 0, 0.5], ["Te", "2m", 0.2502, 0, 0.712], ["Te", "2n", 0.2712, 0.5, 0.2883]], "relaxed_in": "r²SCAN+rVV10", "starting_structure": "a calculated one from the Alexandria database"}, "values": {"band_gap_eV": 1.26, "gap_type": "indirect, but nearly direct", "least_direct_gap_eV": 1.27, "band_gap_with_spin_orbit_eV": null}, "ground_state": {"method": "r²SCAN+rVV10", "program": "dft", "energy_above_hull_meV_per_atom": 16, "band_gap_eV": 0.82, "band_gap_with_spin_orbit_eV": 0.7, "magnetic_order": "antiferromagnetic"}, "notes_on_the_results": {"notes": ["HSE06 with spin–orbit coupling isn't set up here for magnets. The change that the coupling makes in r²SCAN+rVV10 would leave a gap of 1.14 eV, but what it does to this partly filled shell there needn't hold in HSE06.", "The remaining notes are on the crystal's structure and ground state.", "The ground state's band edges weren't searched for again with spin–orbit coupling, so its gap with that may be too wide."]}, "run_times": {"this_property": ["HSE06 single point with band energies, 2 runs (32 atoms, 4 k-points, bands at 6 k-points, spin-polarised): 33 to 38 min each on 32 vCPUs.", "PBEsol+U single point (32 atoms, 4 k-points, spin-polarised): 15 min on 4 vCPUs (AMD EPYC).", "PBEsol+U search for the lowest filling of the orbitals, with its SCF unconverged (32 atoms, 4 k-points, spin-polarised, light settings): 4.3 min on 4 vCPUs (AMD EPYC).", "Together these used 39 vCPU-hours."]}}